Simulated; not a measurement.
{"formula": "NiRuSbO6", "space_group": "P-31c", "property": "effective masses", "method": {"name": "r²SCAN+U without spin–orbit coupling or phonons, as the bare bands' conductivity masses, averaged over each edge's carriers at 300 K", "program": "The DFT code and BoltzTraP2 26.3.1"}, "notes": ["A carrier's mass is the harmonic mean over directions.", "The distance to the next band is the least at one k-point, among the states within 0.1 eV of the edge.", "The masses are averaged over magnetic domains.", "Spin–orbit coupling on its heavy atoms can change the masses markedly.", "The moments are held in their order, which a real crystal may have lost at 300 K. Another order, even of nearly the same energy, can halve or double a heavy mass.", "These masses can depend strongly on the U, and with the same U two codes differed by a quarter in one of our tests. Real carriers in such a crystal may hop as small polarons, which are left out.", "The remaining notes are on the crystal's structure and ground state.", "The magnetic orders were compared without spin–orbit coupling, which is strong on Ru, and can change which is lowest.", "r²SCAN+U can choose the wrong magnetic order, or give one to a crystal that really has none."], "caution": "Some of these results are doubtful; see the notes after them.", "structure": {"cell": {"a": 5.118, "c": 8.76}, "sites": [["Ni", "2b", 0, 0, 0], ["Ru", "2c", "1/3", "2/3", 0.25], ["Sb", "2d", "2/3", "1/3", 0.25], ["O", "12i", 0.0057, 0.3515, 0.1302]], "relaxed_in": "r²SCAN+U (U = 2.4 eV on Ni)", "starting_structure": "a calculated one from the Alexandria database"}, "values": {"electron_mass_mₑ": 3.0, "electron_masses_by_direction_mₑ": {"in the ab plane": 2.1, "along c": 14}, "electron_density_of_states_mass_mₑ": 5.3, "effective_density_of_conduction_states_at_300_K_per_cm3": 3.1e+20, "distance_to_the_next_conduction_band_of_its_spin_eV": 0.0, "hole_mass_mₑ": 3.1, "hole_masses_by_direction_mₑ": {"in the ab plane": 2.6, "along c": 4.8}, "hole_density_of_states_mass_mₑ": 4.4, "effective_density_of_valence_states_at_300_K_per_cm3": 2.3e+20, "distance_to_the_next_valence_band_of_its_spin_eV": 0.0}, "ground_state": {"method": "r²SCAN+U", "program": "dft", "energy_above_hull_meV_per_atom": 93, "magnetic_order": "antiferromagnetic"}, "notes_on_the_results": {"notes": ["The gap of these bands, 0.97 eV, is well under HSE06's, 2.18, but HSE06 can overstate the gaps of such compounds, so either may be the nearer.", "The magnetic cell is twice as large as the crystal's primitive cell. That folds the bands, so the next band can be the same one, brought from another wavevector.", "The remaining notes are on the crystal's structure and ground state.", "The crystal has moments on Ru, which has no U, and in our tests on such compounds the gap in r²SCAN+U was typically a third of HSE06's."], "on_the_method": {"known_error": "We have no test on magnets or on bands as narrow as its holes', whose masses depend strongly on the functional and the U, and whose real carriers often hop as small polarons."}}, "run_times": {"this_property": ["r²SCAN+U single point with band energies, 7 runs (36 atoms, 90 k-points, spin-polarised): from 60 s (bands at 46 k-points) to 3.1 min (bands at 268 k-points) on 16 vCPUs (AMD EPYC), summing to 15 min.", "BoltzTraP2, band interpolation and Boltzmann transport (36 atoms, 22 bands, 537 irreducible k-points): 8 s on 4 vCPUs (AMD EPYC).", "Together these used 4.1 vCPU-hours."]}}